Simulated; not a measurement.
{"formula": "NiInS2", "space_group": "Cc", "property": "electric field gradients and quadrupole couplings", "method": {"name": "r²SCAN", "program": "our DFT code", "known_error": "In our tests on 74 crystals, none a known magnet or with a U, 83 quadrupole couplings lay typically 10% from the measured ones, but small ones can be far off, and in four salts with nearly degenerate d orbitals Fe's Mössbauer splittings were mostly 1.6 to 3 times too large."}, "notes": ["The gradients are for atoms at rest. Vzz is the tensor's principal value of largest size. A coupling is the size of eQVzz/h, for the isotope's tabulated quadrupole moment Q (Stone, IAEA, INDC(NDS)-0833, 2021). A site's number counts its element's sites in the structure's order.", "Spin–orbit coupling is left out, which can move the gradients at and beside In. In our tests it moved some heavy elements' by next to nothing, and Bi's in Bi₂Se₃ by over half.", "The gradient at Ni is less sure than the known error says. In our repeats of gradients over 0.3 × 10²¹ V/m² that passed our other checks, our DFT code's and VASP's sizes differed by over a quarter at 17 of 48 sites of Ni and 12 of 44 of Ir, against 4% of all others.", "The gradients are those of the magnetic state, whose order, uneven filling of the orbitals or slight distortion can give a site a gradient or an asymmetry that the structure's symmetry forbids. Where it makes a site's atoms differ, the largest is given. An NQR line leaves out the hyperfine field of that order, which would split it.", "The remaining notes are on the crystal's structure and ground state.", "Without a U, r²SCAN can turn an insulating sulfide or selenide with moments into a metal, as r²SCAN did GaV₄S₈ in our tests, though most such metals had no gap in HSE06 either.", "r²SCAN can give a metal moments that are too large, or that the real one lacks, and can choose the wrong order."], "caution": "Some of these results are doubtful; see the notes after them.", "structure": {"cell": {"a": 7.892, "b": 7.665, "c": 6.664, "beta": 125.18}, "sites": [["Ni", "4a", 0, 0.1134, 0], ["In", "4a", 0.0093, 0.3771, 0.5014], ["S", "4a", 0.1221, 0.1101, 0.7673], ["S", "4a", 0.1542, 0.348, 0.2521]], "relaxed_in": "r²SCAN", "starting_structure": "a calculated one from the Alexandria database"}, "values": {"sites": {"Ni": {"Vzz_1e21_V_per_m2": 13.0, "asymmetry": 0.28, "isotope": "61Ni", "quadrupole_coupling_size_MHz": 50.9, "highest_NQR_line_MHz": 25.8}, "In": {"Vzz_1e21_V_per_m2": -1.61, "asymmetry": 0.94, "Vzz_axis": "along a", "isotope": "115In", "quadrupole_coupling_size_MHz": 30.1, "highest_NQR_line_MHz": 4.63}, "S1": {"Vzz_1e21_V_per_m2": -6.18, "asymmetry": 0.53, "isotope": "33S", "quadrupole_coupling_size_MHz": 10.4, "highest_NQR_line_MHz": 5.43}, "S2": {"Vzz_1e21_V_per_m2": -5.44, "asymmetry": 0.39, "isotope": "33S", "quadrupole_coupling_size_MHz": 9.14, "highest_NQR_line_MHz": 4.68}}}, "ground_state": {"method": "r²SCAN", "program": "our DFT code", "energy_above_hull_meV_per_atom": 84, "magnetic_order": "ferromagnetic"}, "notes_on_the_results": {"notes": ["By Löwdin's projections, In's p orbital along the axis of Vzz holds 0.52 electrons, and the two across it 0.51 each on average. These counts move charge from anions to cations, so they compare only between sites with like neighbours, and to about 0.03 electron. In our tests an imbalance of under 0.2 electron followed the gradient poorly.", "At Ni, S1 and S2, a coarser mesh of k-points may change the gradient by up to a quarter, or by 0.04 × 10²¹ V/m² where it is small.", "Where the asymmetry is near 1, Vzz's sign and axis say little.", "The remaining notes are on the crystal's structure and ground state.", "The crystal's relaxation began in space group I-42d with 8 atoms in the primitive cell, and didn't keep that symmetry."]}, "run_times": {"this_property": ["Our DFT code, r²SCAN single point with electric field gradients, 2 runs (16 atoms, spin-polarised): 99 s (300 k-points) and 3.9 min (576 k-points) on 16 vCPUs (AMD EPYC).", "Our DFT code, r²SCAN single point (16 atoms, 300 k-points, spin-polarised): 2.9 min on 16 vCPUs (AMD EPYC).", "Together these used 2.2 vCPU-hours."]}}